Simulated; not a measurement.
{"material": "amorphous SiO₂/largely crystalline HfO₂ with an oxide layer of 50% Ag and 50% Ba", "family": "dipole layers between amorphous silica and largely crystalline hafnia", "design": {"dopant": "Ag", "codopant": "Ba", "share": 50}, "added_cations_1e14_per_cm2": {"Ag": 3.63, "Ba": 3.63}, "method": "Learned potentials made this structure. NEP89 quenched the two films, and PET-MAD relaxed them, and then, with every mass set to 25 u, melted the middle of the stack at 5000 K, held it at 3200 K for 4.5 ps, cooled it to 1400 K in 9 ps and then to 100 K, and relaxed it. r²SCAN at 500 eV (PAW, Γ point, dipole correction) then relaxed it for up to 12 steps, towards 0.12 eV/Å. Atoms tagged 0 stayed where the potentials put them, and those tagged 2 moved as one body. The undoped stacks' and crystalline oxides' values were calculated beforehand in the DFT code, with the same PAW files. A threshold shift is the vacuum step of a blank, which is the same stack with a layer of HfO₂, less this stack's.", "check_against_measurements": "This method missed its check: for six elements, differences between mean shifts were 0.32 V off, where 0.25 was allowed and predicting no change gives 0.44. That supports a large change's direction, and not its size. The other quantities are unchecked. No measured shift was compared for Ag. No measured shift was compared for Ba.", "limits": "There is no silicon channel, gate metal or fixed charge, and the layer was put at the interface by hand. The potentials have no explicit long-range electrostatics. PET-MAD's energies favour large dipoles more than r²SCAN's do, so it probably exaggerates differences between layers. The slab's free faces can set its gap. The melt's height is fixed by an assumed volume for each oxide, which the added thickness mostly repeats.", "note": "This is one small glass. Its step scatters from glass to glass by 0.6 to 1.2 V, depending on the layer, so only the mean of many is a prediction. A state's shares are as the DFT code divides it among the atoms, and another division would give other shares.", "zero_of_the_shifts": "The blank only adds HfO₂ to HfO₂, which should shift nothing, yet its vacuum step lies 0.26 ± 0.05 V from that of the stack with no layer, for an unknown cause. So the zero of these shifts is unsure by about that much, and those from the blank were mostly more negative than the measured ones.", "threshold_shift_of_all_cells_V": {"mean": -1.157, "standard_error": 0.089, "cells": 121, "mean_from_the_stack_with_no_layer": -0.899}, "r2SCAN": {"vacuum_step_hafnia_less_silica_eV": 0.704, "slab_gap_eV": 2.185, "highest_filled_state_shares": {"O": 0.55, "Si": 0.0, "Hf": 0.04, "Ag": 0.41, "Ba": 0.0}, "lowest_empty_state_shares": {"O": 0.44, "Si": 0.05, "Hf": 0.03, "Ag": 0.44, "Ba": 0.05}, "threshold_shift_V": -1.158, "largest_force_left_eV_per_angstrom": 0.373, "dopants": {"Ag": {"effective_coordination_number": 3.09, "oxygen_bond_angstrom": 2.307, "share_of_its_oxygens_on_Si": 0.36, "share_of_its_oxygens_on_Hf": 0.71}, "Ba": {"effective_coordination_number": 5.77, "oxygen_bond_angstrom": 2.749, "share_of_its_oxygens_on_Si": 0.74, "share_of_its_oxygens_on_Hf": 0.48}}, "Si_O_Si_bridges": 38, "oxygens_on_one_Si": 20, "O_O_bonds": 0}, "structure_from_the_learned_potentials": {"cell_angstrom": [10.5, 10.5, 29.0], "elements": "O O Si Si Si O O O Si O O Si O O Si O Si O Si Si O O O O O Si O Si O O O O Si O Si Si O O Si O O O O Si O O O O O O Si O O Si O O O O O O Si O Si O Si Si O O O Si Si O O O O O O O Hf O O Hf O Hf O Hf Hf O Hf O Hf Hf O O Hf O O O Hf O O O O O O Hf O O Hf O O Hf O O Hf O Hf O Hf O Hf Hf Hf O Hf O Hf O O O Hf O O O O O O O O O Hf O O Hf O Ag O O O Ba O Ba Ag Ag Ag O Ba Ba", "tags": "11100011100110011011101000011110000000100010011110101111001111101011100022111121112122111221121122212221122111211111211112212211121212112211111211111111111111", "positions_angstrom": [[5.964, 0.475, 11.006], [9.334, 0.908, 10.538], [1.226, 6.508, 11.159], [5.177, 0.056, 6.876], [10.236, 8.836, 7.261], [8.065, 0.122, 8.575], [4.86, 6.588, 15.227], [1.386, 0.42, 10.667], [9.404, 3.864, 16.448], [1.141, 4.42, 7.655], [4.697, 5.555, 5.695], [5.2, 8.101, 14.744], [6.384, 2.167, 17.598], [2.021, 5.082, 5.29], [1.091, 3.98, 6.089], [3.149, 9.23, 9.472], [1.054, 0.561, 12.342], [6.965, 6.523, 6.838], [9.084, 10.079, 9.735], [4.722, 4.03, 9.301], [1.41, 6.421, 9.537], [5.476, 10.496, 8.438], [8.164, 6.733, 9.272], [4.266, 1.364, 6.476], [8.49, 2.088, 6.846], [3.159, 6.142, 5.821], [2.283, 10.496, 5.505], [5.232, 1.077, 9.706], [2.042, 5.101, 11.602], [8.211, 4.872, 16.9], [1.859, 7.758, 11.952], [9.384, 10.019, 6.465], [2.674, 8.983, 6.019], [4.204, 9.258, 6.596], [2.622, 1.268, 6.489], [8.585, 3.684, 6.502], [8.774, 4.814, 7.682], [2.877, 6.382, 7.408], [2.542, 0.176, 9.531], [6.706, 0.15, 6.269], [2.934, 7.616, 5.137], [1.292, 8.655, 6.85], [0.947, 10.307, 18.027], [8.154, 0.487, 6.996], [1.854, 2.555, 5.91], [8.508, 8.844, 10.689], [3.128, 4.293, 9.008], [0.423, 2.059, 12.52], [5.563, 2.632, 9.34], [9.471, 7.399, 7.069], [7.448, 6.852, 13.417], [7.084, 4.106, 5.911], [8.797, 7.555, 13.987], [0.268, 9.645, 16.718], [6.982, 5.448, 14.025], [2.362, 0.523, 13.247], [10.009, 3.853, 5.656], [5.543, 4.683, 8.058], [4.734, 4.663, 10.824], [10.1, 6.538, 11.218], [8.688, 7.222, 10.745], [7.576, 6.668, 11.762], [3.672, 5.018, 12.053], [2.164, 1.002, 8.048], [2.813, 7.397, 13.283], [2.068, 5.464, 8.471], [10.462, 9.91, 12.799], [3.66, 1.262, 10.051], [6.254, 7.992, 13.47], [8.352, 6.4, 7.701], [6.032, 5.204, 6.585], [10.206, 9.215, 8.842], [9.375, 3.335, 22.219], [1.869, 10.196, 21.6], [1.897, 1.684, 20.14], [6.078, 2.706, 14.653], [3.985, 4.155, 13.366], [3.286, 8.319, 20.094], [3.311, 8.596, 22.048], [7.663, 0.526, 19.826], [0.14, 0.178, 15.47], [0.524, 0.097, 19.989], [9.953, 8.68, 23.863], [5.861, 3.795, 20.993], [1.9, 1.601, 23.525], [3.08, 1.56, 21.862], [5.3, 4.638, 14.897], [5.028, 5.751, 21.056], [7.231, 1.499, 15.775], [4.129, 3.378, 22.014], [8.686, 1.417, 22.014], [4.342, 2.169, 18.081], [9.598, 9.147, 19.483], [6.81, 4.752, 22.759], [5.891, 0.04, 20.915], [7.6, 4.103, 19.814], [9.766, 7.03, 21.978], [7.212, 7.743, 23.79], [5.937, 6.616, 22.838], [4.882, 6.613, 18.3], [9.88, 10.171, 21.723], [1.504, 3.552, 21.725], [1.98, 8.648, 23.678], [6.762, 2.084, 21.562], [7.803, 0.158, 14.365], [0.626, 6.922, 23.438], [1.723, 6.812, 21.74], [4.926, 3.831, 19.253], [9.346, 9.476, 14.384], [2.453, 5.021, 19.95], [1.892, 5.027, 23.748], [0.942, 6.418, 16.082], [9.966, 5.006, 20.229], [3.736, 8.554, 13.957], [8.109, 2.199, 18.82], [2.518, 6.206, 17.063], [8.719, 5.24, 21.98], [9.246, 8.958, 16.634], [1.043, 3.526, 19.641], [0.188, 4.508, 15.722], [8.772, 5.664, 18.66], [3.023, 5.172, 22.039], [0.511, 3.384, 23.419], [10.366, 6.427, 17.826], [8.382, 8.539, 22.385], [9.895, 1.419, 23.707], [5.814, 7.345, 19.808], [6.059, 9.284, 19.218], [7.611, 7.292, 18.696], [7.379, 10.333, 22.383], [3.639, 5.077, 18.23], [9.916, 5.21, 23.76], [4.571, 1.23, 19.931], [5.396, 8.388, 21.601], [7.42, 6.897, 21.283], [2.399, 3.267, 18.104], [3.941, 6.763, 23.1], [4.307, 0.02, 22.286], [1.896, 6.528, 14.232], [9.823, 1.793, 20.148], [8.052, 9.383, 18.376], [3.67, 0.952, 16.782], [5.624, 9.159, 15.831], [0.687, 10.269, 23.313], [3.993, 6.576, 12.391], [6.094, 2.014, 12.629], [4.432, 3.989, 16.584], [9.828, 3.28, 17.987], [8.37, 0.717, 17.398], [0.313, 2.855, 10.192], [8.781, 2.676, 15.554], [1.942, 2.184, 15.271], [8.737, 1.501, 12.733], [4.331, 0.034, 12.685], [1.137, 7.325, 19.58], [1.198, 8.44, 16.172], [5.259, 8.281, 10.499], [3.583, 8.951, 17.498]]}, "structure_after_r2SCAN": {"cell_angstrom": [10.5, 10.5, 29.0], "elements": "O O Si Si Si O O O Si O O Si O O Si O Si O Si Si O O O O O Si O Si O O O O Si O Si Si O O Si O O O O Si O O O O O O Si O O Si O O O O O O Si O Si O Si Si O O O Si Si O O O O O O O Hf O O Hf O Hf O Hf Hf O Hf O Hf Hf O O Hf O O O Hf O O O O O O Hf O O Hf O O Hf O O Hf O Hf O Hf O Hf Hf Hf O Hf O Hf O O O Hf O O O O O O O O O Hf O O Hf O Ag O O O Ba O Ba Ag Ag Ag O Ba Ba", "tags": "11100011100110011011101000011110000000100010011110101111001111101011100022111121112122111221121122212221122111211111211112212211121212112211111211111111111111", "positions_angstrom": [[6.029, 0.446, 10.95], [9.413, 0.964, 10.484], [1.291, 6.624, 11.116], [5.177, 0.056, 6.876], [10.236, 8.836, 7.261], [8.065, 0.122, 8.575], [5.077, 6.577, 15.288], [1.38, 0.246, 10.56], [8.725, 3.686, 15.964], [1.141, 4.42, 7.655], [4.697, 5.555, 5.695], [5.34, 8.071, 14.74], [5.851, 1.94, 17.337], [2.021, 5.082, 5.29], [1.091, 3.98, 6.089], [3.209, 9.155, 9.316], [0.999, 0.294, 12.208], [6.965, 6.523, 6.838], [9.096, 10.12, 9.737], [4.722, 4.074, 9.317], [1.374, 6.439, 9.489], [5.476, 10.496, 8.438], [8.206, 6.739, 9.26], [4.266, 1.364, 6.476], [8.49, 2.088, 6.846], [3.159, 6.142, 5.821], [2.283, 10.496, 5.505], [5.234, 1.065, 9.712], [2.108, 5.222, 11.554], [7.414, 4.625, 16.361], [2.041, 7.909, 11.754], [9.384, 10.019, 6.465], [2.674, 8.983, 6.019], [4.204, 9.258, 6.596], [2.622, 1.268, 6.489], [8.585, 3.684, 6.502], [8.774, 4.814, 7.682], [2.877, 6.382, 7.408], [2.572, 0.073, 9.469], [6.706, 0.15, 6.269], [2.934, 7.616, 5.137], [1.292, 8.655, 6.85], [0.536, 10.269, 17.664], [8.154, 0.487, 6.996], [1.854, 2.555, 5.91], [8.439, 8.886, 10.642], [3.12, 4.294, 9.014], [0.637, 1.892, 12.454], [5.487, 2.643, 9.388], [9.471, 7.399, 7.069], [7.508, 6.644, 13.34], [7.084, 4.106, 5.911], [8.914, 7.232, 13.959], [-0.147, 9.583, 16.38], [6.925, 5.227, 13.737], [2.244, 0.02, 13.164], [10.009, 3.853, 5.656], [5.543, 4.683, 8.058], [4.774, 4.809, 10.778], [10.168, 6.722, 11.225], [8.728, 7.283, 10.708], [7.616, 6.667, 11.687], [3.729, 5.13, 12.04], [2.164, 1.002, 8.048], [2.834, 7.533, 13.201], [2.068, 5.464, 8.471], [10.269, 9.781, 12.546], [3.655, 1.152, 10.081], [6.457, 7.92, 13.528], [8.352, 6.4, 7.701], [6.032, 5.204, 6.585], [10.206, 9.215, 8.842], [8.854, 3.233, 21.805], [1.348, 10.094, 21.186], [1.366, 1.588, 19.742], [5.681, 2.484, 14.535], [3.999, 4.238, 13.319], [2.76, 8.272, 19.683], [2.79, 8.494, 21.635], [7.203, 0.242, 19.423], [-0.214, 0.105, 15.113], [0.02, -0.004, 19.601], [9.432, 8.577, 23.45], [5.322, 3.722, 20.568], [1.378, 1.499, 23.111], [2.559, 1.457, 21.448], [5.342, 4.519, 14.938], [4.498, 5.659, 20.648], [6.623, 0.995, 15.549], [3.607, 3.276, 21.601], [8.165, 1.314, 21.6], [3.818, 2.037, 17.776], [9.168, 8.969, 19.021], [6.289, 4.65, 22.346], [5.366, -0.13, 20.486], [7.017, 4.06, 19.365], [9.244, 6.927, 21.564], [6.691, 7.64, 23.376], [5.416, 6.514, 22.424], [4.197, 6.548, 17.929], [9.359, 10.069, 21.31], [0.983, 3.449, 21.312], [1.459, 8.545, 23.265], [6.344, 1.988, 20.864], [7.516, 0.052, 13.942], [0.105, 6.82, 23.025], [1.202, 6.709, 21.326], [4.317, 3.723, 18.89], [9.04, 9.374, 14.054], [1.876, 4.918, 19.514], [1.371, 4.924, 23.334], [0.273, 6.344, 15.52], [9.409, 4.917, 19.757], [3.854, 8.525, 14.03], [7.523, 2.052, 18.542], [1.789, 5.782, 16.518], [8.198, 5.137, 21.566], [8.82, 8.944, 16.242], [0.504, 3.422, 19.234], [-0.548, 4.403, 15.187], [8.191, 5.46, 18.161], [2.502, 5.07, 21.626], [-0.01, 3.282, 23.006], [9.684, 6.286, 17.233], [7.861, 8.437, 21.971], [9.374, 1.317, 23.293], [5.257, 7.23, 19.388], [5.508, 9.145, 18.792], [7.042, 7.118, 18.25], [6.858, 10.23, 21.969], [3.034, 4.968, 17.791], [9.395, 5.108, 23.346], [4.021, 1.089, 19.569], [4.875, 8.285, 21.188], [6.893, 6.807, 20.874], [1.852, 3.082, 17.686], [3.42, 6.66, 22.686], [3.786, -0.082, 21.873], [1.737, 6.697, 13.967], [9.297, 1.697, 19.734], [7.557, 9.203, 17.967], [3.386, 0.83, 16.329], [5.741, 9.326, 15.714], [0.166, 10.167, 22.899], [4.061, 6.679, 12.4], [6.347, 1.957, 12.535], [4.023, 3.874, 16.303], [9.14, 3.283, 17.555], [7.922, 0.619, 17.086], [0.485, 2.789, 10.167], [8.203, 2.381, 15.182], [1.727, 2.217, 14.979], [9.092, 2.093, 13.192], [4.312, 0.316, 12.877], [0.448, 7.214, 19.195], [0.739, 8.319, 15.904], [5.349, 8.361, 10.597], [3.068, 8.848, 17.102]]}, "run_times": ["melt and quench of 2 cells with the learned potential PET-MAD, 64 runs (158 atoms): 1,926 to 5,491 s each on 4 vCPUs (AMD EPYC, Intel Xeon).", "r²SCAN relaxation, 122 runs (158 atoms): 113 to 1,238 s each on 16 vCPUs (AMD EPYC, Intel Xeon).", "HSE06 single point, 3 runs (158 atoms): 436 to 869 s each on 16 vCPUs (AMD EPYC, Intel Xeon)."]}